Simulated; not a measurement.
{"formula": "NaLi2LaCl6", "space_group": "R3", "property": "spin–orbit splittings at the band edges", "method": {"name": "r²SCAN with spin–orbit coupling", "program": "dft", "known_error": "In our tests on 11 semiconductors with no atom heavier than tellurium, r²SCAN's split-off energies were typically 5% under the measured ones (in Carrier and Wei, arXiv:cond-mat/0403409), while its gaps are usually too narrow, and its spin splittings have had only one test against measurement (Sakano et al., arXiv:1205.3005)."}, "notes": ["The bands, and so the gap, were made self-consistent with spin–orbit coupling, with no atom moved.", "Coordinates of k are in the reciprocal axes of the conventional cell.", "The remaining notes are on the crystal's structure and ground state.", "The gap of a halide in r²SCAN is typically 25 to 35% too narrow, by our tests."], "caution": "Some of these results are doubtful; see the notes after them.", "values": {"r²SCAN_gap_without_the_coupling_eV": 4.98, "r²SCAN_gap_with_the_coupling_eV": 4.87, "valence_top_at": "near k = (0, 0.06, 0.03)", "conduction_bottom_at": "near k = (0, 0, 0.5)", "valence_spin_splitting_meV": 10, "valence_spin_splitting_coefficient_α_eV_Å": 0.1, "conduction_spin_splitting_meV": 10, "conduction_spin_splitting_coefficient_α_eV_Å": "under 0.05"}, "structure": {"cell": {"a": 6.775, "c": 18.099}, "sites": [["Na", "3a", 0, 0, 0], ["Li", "3a", 0, 0, 0.2069], ["Li", "3a", 0, 0, 0.7055], ["La", "3a", 0, 0, 0.5022], ["Cl", "9b", 0.0489, 0.3417, 0.7752], ["Cl", "9b", 0.0499, 0.707, 0.2749]], "relaxed_in": "r²SCAN", "starting_structure": "a calculated one from the Alexandria database"}, "ground_state": {"method": "r²SCAN", "program": "dft", "energy_above_hull_meV_per_atom": 52, "magnetic_order": "none"}, "notes_on_the_results": {"notes": ["Without the coupling, the valence edge at Γ has three levels within 74 meV. With it, the second pair of levels there lies 54 meV lower than the first, and the third 153 meV lower. The closest fit to one threefold level has a split-off energy of 114 meV. That doesn't count as a value, since without the coupling another level lies only 156 meV beyond them, and may be among those pairs.", "Without the coupling, the conduction edge isn't a threefold level that lies clear of the other bands, so it gets no split-off energy.", "Spins at the valence edge: the band's two branches lie 9.7 meV apart. The edge lies 0.060 Å⁻¹ from Γ, where time reversal makes them meet, and 2.8 meV higher than the band there. Near Γ they part by 2αk, with a linear coefficient α of 0.10 eV Å across [0 0 1] and next to nothing along it. The spins circle round the point at right angles to k, in Rashba's pattern. Their component along any one axis makes up at most 50% of their squared length, with each direction of k weighted by its splitting squared. Rashba's pattern makes up 99% of the spins' squared length, with the same weights.", "Spins at the conduction edge: the band's two branches lie 10 meV apart. The edge lies 0.174 Å⁻¹ from Γ, where time reversal makes them meet, and 3.6 meV lower than the band there. Near Γ they have no splitting that is linear in k, or one with a coefficient under 0.05 eV Å. The fit gives about 0.037, which is too small to be resolved here."]}, "run_times": {"this_property": ["r²SCAN+SOC single point with band energies (10 atoms, 50 k-points, with a search for the band edges over many further k-points): 22 s on 16 vCPUs (Intel Xeon)."]}}